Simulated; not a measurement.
{"material": "Hf0.5Zr0.5O2 with Sr on 6.25% of the cation sites and Ta on 12.5% of the cation sites, stress-free", "series": ["Hf0.5Zr0.5O2 with 2 X on cation sites and 4 Ta on cation sites, in a cell of 32 formula units, stress-free: the element X changes", "Hf0.5Zr0.5O2 with n Sr on cation sites and 2n Ta on cation sites, in a cell of 32 formula units, stress-free: the number n changes", "Fluorite oxides with 2 Sr on cation sites and 4 Ta on cation sites, in a cell of 32 formula units, stress-free: the host changes"], "method": "Plane-wave PAW DFT in our DFT code, with static nuclei, in a neutral periodic cell of 32 formula units, Hf13Zr13Ta4Sr2O64. Structures were searched with the learned potential PET-MAD, which also proposed the steps, and relaxed on r²SCAN+rVV10's forces at the k-point (¼, ¼, ¼). Values in r²SCAN, PBEsol and LDA are each relaxed again in that functional, on its own lattice, and HSE06's are single points on the r²SCAN+rVV10 structures. Energies, gaps and charges are taken on four k-points that include Γ, after a search for lower electronic states, which also tries spin in the main method, and in the others if the gap is narrow. A gap is between the last filled and the first empty level there, a defect's included. The smooth cutoff is centred at 570 eV, or 510 eV in HSE06. The cell's edges are free and its angles held. The polar phase's long axis is a, its polar and spacer layers alternate along b, and its polar axis is c. Space groups are those of the pure oxides. The starting state was tested for a plateau by relaxing its atoms further, towards 0.001 eV/Å, and then its cell if they moved, and any fall of over 0.5 meV per formula unit was kept. The reversed states and any minimum on a route weren't tested so. The cations are in one fixed quasi-random arrangement. Coordinations are Hoppe's effective ones, with their weighted bond lengths. The dopants' and vacancies' sites aren't searched again in the reversed state, so it can differ in energy. Uniform reversal is a climbing elastic band on which the rows of anions along c are held in step, as is the ions' net shift along a and b. The atoms are otherwise free. A barrier is its top over the starting state. That top wasn't tested for a second unstable direction, so a lower way may lie beside it. The polarisation is half the charge that a reversal moves along c, by Berry phases. Those phases, and the images' and the reversed state's energies, are at (¼, ¼, ¼). The steepest slope is the field along c at which the band's own path would run downhill throughout. Nothing is relaxed in a field, so it only estimates the intrinsic coercive field. Real films switch by nuclei and moving walls, at lower fields. The free path holds no atoms, and its barrier depends on the cell's size. It was searched with PET-MAD, on which its way between the saddles rests. The other methods have only the saddle that is highest in the main one.", "known_errors": ["The checks against measurements give mean differences, for r²SCAN+rVV10 unless another method is named. Our marks were set beforehand. A value's is in brackets, and changes between compositions or stresses have to be within 50% of their size, with 80% going the right way.", "The polarisation by the tetragonal route, against spontaneous ones inferred from Y-doped HfO2 films: 12% off on 3 values (mark 20%). This met our marks.", "That polarisation, against √3 times the remanent one of (111) HfO2 films with Ce, Y or Zr: 2.1 times as large on 5 values (mark 20%); the changes are 46% off; 2 of 2 go the right way. This missed our marks. A remanent value counts only the part of a film that is polar and switches.", "The steepest slope of a uniform reversal's energy against its polarisation, on the route where it's least, against the coercive fields along c of (111) HfO2 films with Ce, Y or Zr: 7.7 times as large on 5 values (mark 50%). This missed our marks. Films switch by nuclei and moving walls.", "Barriers have no measured values. Other dopants weren't checked, nor the effects of vacancies or strain.", "VASP's r²SCAN+rVV10 differs by 4% on 22 barriers (of 74 meV per formula unit on average).", "In undoped crystals, on 24 barriers (of 106 meV per formula unit on average), the differences from the RPA are 5% for r²SCAN+rVV10, 7% for r²SCAN, 5% for PBEsol, 9% for LDA and 12% for HSE06.", "The free path is searched twice, the second time harder, and the lower sound one is kept. ", "Our DFT code warns that the Berry phases' mesh is coarse, but 2×2×4 k-points changed 15 polarisations by 0.3% at most.", "Another quasi-random arrangement of the dopants changed 48 uniform barriers by 11% on average, and 37 meV per formula unit at most."], "starting_state": {"r²SCAN+rVV10": {"a_b_c_A": [5.264, 5.05, 5.104], "volume_per_cation_site_A3": 33.93, "by_element": {"Ta": {"coordination": 6.4, "bond_A": 2.04, "bader_charge_e": 3.03}, "Hf": {"coordination": 6.6, "bond_A": 2.129, "bader_charge_e": 2.73}, "Zr": {"coordination": 6.6, "bond_A": 2.142, "bader_charge_e": 2.69}, "Sr": {"coordination": 6.9, "bond_A": 2.394, "bader_charge_e": 1.59}, "O": {"coordination": 3.2, "bond_A": 2.125, "bader_charge_e": -1.34}}, "mean_anion_shifts_from_fluorite_A": {"tetragonal_along_a": 0.347, "polar_along_c": 0.257, "antipolar_along_c": 0.251}}, "gap_eV": {"r²SCAN+rVV10": 4.04, "HSE06": 5.15}}, "uniform_reversal": {"by the tetragonal structure": {"motion": "The threefold oxygens go back through their fluorite sites, and the same layers end polar.", "barrier_meV_per_formula_unit": {"r²SCAN+rVV10": 47.5, "r²SCAN": 46.5, "PBEsol": 45.6, "LDA": 43.7, "HSE06": 47.5}, "polarisation_uC_per_cm2": {"r²SCAN+rVV10": 50.4, "r²SCAN": 47.6, "PBEsol": 50.9, "LDA": 53.6}, "steepest_slope_as_a_field_there_and_back_MV_per_cm": {"r²SCAN+rVV10": [8.8, 13.8], "r²SCAN": [8.6, 12.8], "PBEsol": [8.8, 13.7], "LDA": [8.4, 14.1]}, "reversed_state's_energy_meV_per_formula_unit": {"r²SCAN+rVV10": -16.9, "r²SCAN": -16.1, "PBEsol": -14.7, "LDA": -14.5}, "r²SCAN+rVV10": {"band": "It began as a straight one by the undistorted tetragonal structure, since a band by way of the relaxed tetragonal minimum was higher.", "anions'_mean_travel_against_the_cations_A": 0.545, "effective_charge_of_an_anion_over_that_travel_e": -1.96, "images": {"charge_switched_uC_per_cm2": [0.0, 6.4, 13.2, 20.8, 29.4, 39.9, 50.8, 60.6, 71.1, 79.5, 86.7, 93.6, 100.8], "energy_meV_per_formula_unit": [0.0, 4.9, 16.7, 29.3, 36.7, 38.4, 44.6, 47.6, 42.3, 26.7, 6.4, -10.2, -16.9], "largest_force_left_eV_per_A": 0.04}}, "top": {"r²SCAN+rVV10": {"a_b_c_A": [5.248, 5.082, 5.088], "volume_per_cation_site_A3": 33.92, "by_element": {"Ta": {"coordination": 5.6, "bond_A": 2.01, "bader_charge_e": 3.03}, "Hf": {"coordination": 6.1, "bond_A": 2.119, "bader_charge_e": 2.73}, "Zr": {"coordination": 6.3, "bond_A": 2.136, "bader_charge_e": 2.69}, "Sr": {"coordination": 7.7, "bond_A": 2.423, "bader_charge_e": 1.59}, "O": {"coordination": 3.0, "bond_A": 2.116, "bader_charge_e": -1.34}}, "mean_anion_shifts_from_fluorite_A": {"tetragonal_along_a": 0.296, "polar_along_c": -0.061, "antipolar_along_c": -0.059}}, "gap_eV": {"r²SCAN+rVV10": 4.11, "HSE06": 5.24}}}, "with the layers changing roles": {"motion": "The spacer layers turn polar as the polar ones turn into spacers. Halfway is the Pbcn structure, or the tetragonal one where the antipolar shift vanishes.", "barrier_meV_per_formula_unit": {"r²SCAN+rVV10": 61.2, "r²SCAN": 35.7, "PBEsol": 60.9, "HSE06": 23.0}, "HSE06_along_the_band": {"about": "The r²SCAN+rVV10 top is image 4, where the start is 0. HSE06 was run on each inner image whose r²SCAN+rVV10 energy over the start is positive and exceeds 80% of HSE06's at that top, and its highest counts as its top. Its own path wasn't relaxed.", "energy_by_image_meV_per_formula_unit": {"2": 15.5, "3": 23.0, "4": 17.9, "5": 5.5, "6": -4.3, "7": 0.1, "8": 9.3, "9": 18.4, "10": 16.4, "11": 8.2}}, "another_way": "In r²SCAN+rVV10 this band keeps an antipolar shift halfway, as the Pbcn structure does. A second band to the same state, begun by the tetragonal structure, has a barrier of 47.6 meV per formula unit. So this route's other values aren't for the lowest way to that state.", "polarisation_uC_per_cm2": {"r²SCAN+rVV10": 50.3, "r²SCAN": 47.8, "PBEsol": 50.8, "LDA": 53.2}, "steepest_slope_as_a_field_there_and_back_MV_per_cm": {"r²SCAN+rVV10": [10.1, 9.0], "r²SCAN": [6.6, 10.5], "PBEsol": [9.6, 9.1]}, "reversed_state's_energy_meV_per_formula_unit": {"r²SCAN+rVV10": 5.4, "r²SCAN": 5.9, "PBEsol": 4.6, "LDA": 5.4}, "no_field": "In LDA the band takes another way, or is too irregular for one.", "antipolar_shift_near_halfway_A": {"r²SCAN+rVV10": 0.33, "r²SCAN": 0.34, "PBEsol": 0.33, "LDA": 0.03}, "r²SCAN+rVV10": {"anions'_mean_travel_against_the_cations_A": 0.538, "effective_charge_of_an_anion_over_that_travel_e": -1.98, "images": {"charge_switched_uC_per_cm2": [0.0, 10.3, 21.9, 32.9, 42.2, 48.8, 52.3, 56.3, 61.0, 71.2, 81.6, 91.6, 100.6], "energy_meV_per_formula_unit": [0.0, 10.7, 34.3, 54.9, 61.3, 57.9, 54.5, 55.0, 55.9, 49.1, 33.4, 14.8, 5.4], "largest_force_left_eV_per_A": 0.05}}, "top": {"r²SCAN+rVV10": {"a_b_c_A": [5.552, 5.017, 5.163], "volume_per_cation_site_A3": 35.95, "by_element": {"Ta": {"coordination": 5.7, "bond_A": 1.993, "bader_charge_e": 3.04}, "Hf": {"coordination": 5.8, "bond_A": 2.088, "bader_charge_e": 2.73}, "Zr": {"coordination": 5.7, "bond_A": 2.095, "bader_charge_e": 2.69}, "Sr": {"coordination": 6.4, "bond_A": 2.406, "bader_charge_e": 1.6}, "O": {"coordination": 2.8, "bond_A": 2.08, "bader_charge_e": -1.34}}, "mean_anion_shifts_from_fluorite_A": {"tetragonal_along_a": 0.478, "polar_along_c": 0.039, "antipolar_along_c": 0.301}}, "gap_eV": {"r²SCAN+rVV10": 4.32, "HSE06": 5.44}}}, "across the cation planes": {"motion": "The threefold oxygens go on through a plane of cations, by the Pbcm structure. That moves charge the opposite way to the other two routes.", "barrier_meV_per_formula_unit": {"r²SCAN+rVV10": 142.6, "r²SCAN": 155.6, "PBEsol": 143.2, "LDA": 139.7, "HSE06": 173.4}, "polarisation_uC_per_cm2": {"r²SCAN+rVV10": 72.8, "r²SCAN": 74.3, "PBEsol": 72.3, "LDA": 72.1}, "steepest_slope_as_a_field_there_and_back_MV_per_cm": {"r²SCAN+rVV10": [14.0, 15.4], "r²SCAN": [14.8, 16.3], "PBEsol": [14.6, 16.7], "LDA": [14.6, 16.8]}, "reversed_state's_energy_meV_per_formula_unit": {"r²SCAN+rVV10": -0.2, "r²SCAN": 0.0, "PBEsol": -0.7, "LDA": -1.2}, "r²SCAN+rVV10": {"anions'_mean_travel_against_the_cations_A": 0.766, "effective_charge_of_an_anion_over_that_travel_e": -2.01, "images": {"charge_switched_uC_per_cm2": [0.0, 8.4, 19.6, 33.7, 52.1, 73.2, 95.3, 113.9, 128.0, 138.1, 145.6], "energy_meV_per_formula_unit": [0.0, 10.4, 33.8, 74.9, 123.3, 142.6, 125.1, 75.0, 33.6, 11.8, -0.2], "largest_force_left_eV_per_A": 0.03}}, "top": {"r²SCAN+rVV10": {"a_b_c_A": [5.284, 4.982, 5.032], "volume_per_cation_site_A3": 33.12, "by_element": {"Ta": {"coordination": 6.0, "bond_A": 2.029, "bader_charge_e": 3.02}, "Hf": {"coordination": 6.3, "bond_A": 2.118, "bader_charge_e": 2.71}, "Zr": {"coordination": 6.2, "bond_A": 2.129, "bader_charge_e": 2.67}, "Sr": {"coordination": 6.9, "bond_A": 2.424, "bader_charge_e": 1.58}, "O": {"coordination": 3.0, "bond_A": 2.104, "bader_charge_e": -1.33}}, "mean_anion_shifts_from_fluorite_A": {"tetragonal_along_a": 0.375, "polar_along_c": 0.63, "antipolar_along_c": 0.628}}, "gap_eV": {"r²SCAN+rVV10": 3.67, "HSE06": 4.75}}}}, "easiest_uniform_route": {"r²SCAN+rVV10": "by the tetragonal structure or with the layers changing roles (within 2 meV)", "r²SCAN": "with the layers changing roles", "note": "r²SCAN+rVV10 counts the second band with the layers changing roles. The other methods have only the first bands."}, "lowest_free_path_found": {"search": "PET-MAD relaxed 14 paths, towards 3 reversed states. The one that was kept, by its r²SCAN+rVV10 top, began as the route by the tetragonal structure, taken as a moving front. It has 2 high summits in PET-MAD, of which r²SCAN+rVV10 refined 2. No path began from the second, lower band with the layers changing roles, which might have led to a lower one.", "barrier_meV_per_formula_unit": {"r²SCAN+rVV10": 27.2, "r²SCAN": 22.8, "PBEsol": 26.3, "LDA": 29.0, "HSE06": 21.7}, "r²SCAN+rVV10": {"barrier_eV_per_cell": 0.87, "barrier_over_the_lowest_uniform_one": 0.57, "rows_of_oxygen_at_the_top": {"under a fifth of the way": 2, "on their way": 6, "over four fifths of the way": 0}}, "top": {"r²SCAN+rVV10": {"a_b_c_A": [5.275, 5.086, 5.102], "volume_per_cation_site_A3": 34.23, "by_element": {"Ta": {"coordination": 6.1, "bond_A": 2.019, "bader_charge_e": 3.04}, "Hf": {"coordination": 6.3, "bond_A": 2.117, "bader_charge_e": 2.73}, "Zr": {"coordination": 6.2, "bond_A": 2.129, "bader_charge_e": 2.69}, "Sr": {"coordination": 7.7, "bond_A": 2.444, "bader_charge_e": 1.59}, "O": {"coordination": 3.0, "bond_A": 2.112, "bader_charge_e": -1.34}}, "mean_anion_shifts_from_fluorite_A": {"tetragonal_along_a": 0.333, "polar_along_c": 0.12, "antipolar_along_c": 0.121}}, "gap_eV": {"r²SCAN+rVV10": 4.03, "HSE06": 5.17}}}, "changes": {"from": "Hf0.5Zr0.5O2, stress-free", "the barrier to uniform reversal by the tetragonal structure, in meV per formula unit": {"r²SCAN+rVV10": -14.7, "r²SCAN": -14.6, "PBEsol": -13.6, "LDA": -13.2, "HSE06": -11.9, "methods_agree_on_the_sign": "yes"}, "the barrier to uniform reversal with the layers changing roles, in meV per formula unit": {"r²SCAN+rVV10": -37.1, "r²SCAN": -34.4, "PBEsol": -36.4, "HSE06": -31.3, "methods_agree_on_the_sign": "yes among these, but there is no value in LDA"}, "the barrier to uniform reversal across the cation planes, in meV per formula unit": {"r²SCAN+rVV10": -5.6, "r²SCAN": -6.2, "PBEsol": -9.2, "LDA": -8.6, "HSE06": -8.1, "methods_agree_on_the_sign": "yes"}, "the barrier on the lowest free path found, in meV per formula unit": {"r²SCAN+rVV10": -29.6, "r²SCAN": -38.6, "PBEsol": -30.0, "LDA": -26.9, "methods_agree_on_the_sign": "yes", "note": "The two paths lead to different reversed states, by different routes, which the methods can rank differently."}, "the polarisation that reverses by the tetragonal structure, in μC/cm²": {"r²SCAN+rVV10": -3.4, "r²SCAN": -4.4, "PBEsol": -3.6, "LDA": -3.1, "methods_agree_on_the_sign": "yes"}, "the polarisation that reverses across the cation planes, in μC/cm²": {"r²SCAN+rVV10": 5.5, "r²SCAN": 5.8, "PBEsol": 5.3, "LDA": 5.4, "methods_agree_on_the_sign": "yes"}}, "r²SCAN+rVV10_structure_at_the_top_by_the_tetragonal_structure": {"cell_A": [[10.496, 0.0, 0.0], [0.0, 10.164, 0.0], [0.0, 0.0, 10.175]], "fractional_positions": {"Ta": "0.9921 0.0073 0.0294; 0.4889 0.5030 0.5189; 0.5081 0.7456 0.7741; 0.7516 0.4960 0.2677", "Hf": "0.9925 0.0049 0.5197; 0.0037 0.2506 0.7746; 0.9966 0.4996 0.5199; 0.9972 0.7507 0.2708; 0.2432 0.2502 0.5199; 0.2386 0.7541 0.5148; 0.5037 0.2444 0.7664; 0.4923 0.4944 0.0123; 0.5001 0.7454 0.2724; 0.7545 0.0071 0.7760; 0.7468 0.2570 0.0195; 0.7446 0.2442 0.5230; 0.7453 0.7510 0.0279", "Zr": "0.0042 0.2553 0.2740; 0.9972 0.5064 0.0268; 0.0101 0.7484 0.7734; 0.2504 0.0033 0.2701; 0.2498 0.9991 0.7638; 0.2464 0.2401 0.0213; 0.2502 0.4960 0.7700; 0.2522 0.7433 0.0199; 0.4969 0.0024 0.0227; 0.4909 0.0008 0.5165; 0.7467 0.0025 0.2760; 0.7596 0.5056 0.7714; 0.7478 0.7512 0.5229", "Sr": "0.2512 0.5021 0.2663; 0.5039 0.2515 0.2637", "O": "0.1382 0.1267 0.1450; 0.0974 0.1132 0.3916; 0.1452 0.1306 0.6490; 0.0907 0.1074 0.8990; 0.0961 0.3693 0.1271; 0.1334 0.3576 0.3993; 0.0877 0.3798 0.6452; 0.1598 0.3496 0.8749; 0.1269 0.6470 0.1362; 0.0876 0.6329 0.4040; 0.1565 0.6327 0.6481; 0.1009 0.6074 0.8884; 0.0841 0.8901 0.1390; 0.1468 0.8679 0.3833; 0.0899 0.8804 0.6401; 0.1650 0.8588 0.8826; 0.3800 0.1086 0.1360; 0.3430 0.1258 0.4031; 0.3975 0.1274 0.6445; 0.3491 0.1272 0.8872; 0.3615 0.3720 0.1029; 0.4032 0.3925 0.4058; 0.3344 0.3884 0.6269; 0.4125 0.3915 0.8600; 0.4088 0.6295 0.1344; 0.3638 0.6467 0.4138; 0.4172 0.6229 0.6566; 0.3533 0.6312 0.8888; 0.3399 0.8687 0.1407; 0.4020 0.8901 0.3792; 0.3397 0.8767 0.6347; 0.4183 0.8733 0.8804; 0.6548 0.1194 0.1328; 0.6169 0.1063 0.4061; 0.6491 0.1265 0.6524; 0.5982 0.1198 0.8918; 0.6228 0.4002 0.1276; 0.6722 0.3733 0.3845; 0.5829 0.3715 0.6220; 0.6557 0.3672 0.8769; 0.6569 0.6369 0.1620; 0.5931 0.6029 0.3932; 0.6539 0.6245 0.6465; 0.5999 0.6269 0.8921; 0.5931 0.8725 0.1381; 0.6482 0.8568 0.3856; 0.5831 0.8638 0.6429; 0.6628 0.8644 0.8825; 0.8986 0.1231 0.1424; 0.8543 0.1408 0.3914; 0.8969 0.1315 0.6451; 0.8493 0.1342 0.8967; 0.8502 0.3731 0.1483; 0.9035 0.4022 0.3760; 0.8401 0.3820 0.6352; 0.9041 0.3829 0.8923; 0.8904 0.6201 0.1515; 0.8356 0.6337 0.3869; 0.9036 0.6307 0.6447; 0.8517 0.6372 0.8979; 0.8453 0.8803 0.1356; 0.8969 0.8868 0.3875; 0.8381 0.8859 0.6385; 0.9171 0.8935 0.8916"}}, "notes_on_the_results": {"doubts": ["In LDA the band with the layers changing roles settled on another way than in r²SCAN+rVV10, so its top (46.8 meV per formula unit) isn't counted as this route's barrier."]}, "run_times": ["tighter r²SCAN+rVV10 relaxations of the phases in our DFT code, 13 runs (96 atoms): 63 to 184 s each on 8 vCPUs (AMD EPYC 9755).", "one route's r²SCAN+rVV10 relaxations and elastic bands in our DFT code, with starts and steps from PET-MAD, 5 runs (96 atoms): 925 to 1,955 s each on 8 vCPUs (AMD EPYC 9755, Intel Xeon 6975P-C).", "a search for paths with PET-MAD, and its r²SCAN+rVV10 saddles in our DFT code, 2 runs (96 atoms): 1,283 to 2,300 s each on 16 vCPUs (AMD EPYC 9755).", "r²SCAN+rVV10 single points in our DFT code, with a search for lower electronic states and Bader charges (96 atoms): 2,324 s on 8 vCPUs (AMD EPYC 9755).", "the phases, bands and saddle relaxed again in r²SCAN, in our DFT code, with steps from PET-MAD (96 atoms): 2,544 s on 8 vCPUs (AMD EPYC 9755).", "tighter r²SCAN relaxations of the phases in our DFT code (96 atoms): 384 s on 8 vCPUs (AMD EPYC 9755).", "r²SCAN single points in our DFT code, with a search for lower electronic states (96 atoms): 1,087 s on 8 vCPUs (AMD EPYC 9755).", "the phases, bands and saddle relaxed again in PBEsol, in our DFT code, with steps from PET-MAD (96 atoms): 1,901 s on 8 vCPUs (AMD EPYC 9755).", "tighter PBEsol relaxations of the phases in our DFT code (96 atoms): 260 s on 8 vCPUs (AMD EPYC 9755).", "PBEsol single points in our DFT code, with a search for lower electronic states (96 atoms): 288 s on 8 vCPUs (AMD EPYC 9755).", "the phases, bands and saddle relaxed again in LDA, in our DFT code, with steps from PET-MAD (96 atoms): 3,654 s on 8 vCPUs (AMD EPYC 9755).", "tighter LDA relaxations of the phases in our DFT code (96 atoms): 206 s on 8 vCPUs (AMD EPYC 9755).", "LDA single points in our DFT code, with a search for lower electronic states (96 atoms): 237 s on 8 vCPUs (AMD EPYC 9755).", "HSE06 single points in our DFT code, with a search for lower electronic states, 2 runs (96 atoms): 80 to 121 s each on one H100.", "r²SCAN+rVV10 single points in our DFT code, with a search for lower electronic states and Berry phases (96 atoms): 3,204 s on 8 vCPUs (AMD EPYC 9755).", "r²SCAN single points in our DFT code, with a search for lower electronic states and Berry phases (96 atoms): 2,756 s on 8 vCPUs (AMD EPYC 9755).", "PBEsol single points in our DFT code, with a search for lower electronic states and Berry phases (96 atoms): 859 s on 8 vCPUs (AMD EPYC 9755).", "LDA single points in our DFT code, with a search for lower electronic states and Berry phases (96 atoms): 665 s on 8 vCPUs (AMD EPYC 9755).", "r²SCAN+rVV10 single points in our DFT code, with a search for lower electronic states, 3 runs (96 atoms): 213 to 324 s each on 8 vCPUs (AMD EPYC 9755)."]}